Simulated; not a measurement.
{"formula": "Cu2CdSiS4", "space_group": "I-42m", "property": "quasiparticle band gap", "method": {"name": "G₀W₀ from r²SCAN with the DFT code's correction for the incomplete basis, without phonons or spin–orbit coupling, but for the values that name the coupling", "program": "The DFT code, with the basis correction from", "known_error": "In our tests on 40 compounds of Cu, G₀W₀ from r²SCAN with the basis correction and the self-energy's diagonal alone missed 26 measured band gaps by 0.3 eV on average (by 14% in the median) and by 0.8 at worst, and was too wide in 6 and too narrow in 20. It lay from 0.19 eV below to 0.78 eV above the 14 measured optical gaps, which excitons can lower, and differed from them by 7% in the median. Spin–orbit coupling was included in those tests."}, "notes": ["For the gap with spin–orbit coupling, each band edge is moved as the coupling moves it in r²SCAN.", "Excitons absorb light below this gap: by some tens of meV in a covalent semiconductor, by up to several tenths of an eV in an oxide, and by 1 to 4 eV where molecular ions or separate groups, such as NO₂⁻ or VO₄³⁻, hold them."], "structure": {"cell": {"a": 5.457, "c": 10.252}, "sites": [["Cu", "4d", 0, 0.5, 0.25], ["Cd", "2a", 0, 0, 0], ["Si", "2b", 0, 0, 0.5], ["S", "8i", 0.2186, 0.2186, 0.3705]], "relaxed_in": "r²SCAN", "starting_structure": "a calculated one from the Alexandria database"}, "values": {"band_gap_eV": 2.31, "gap_type": "direct", "valence_top_at": "Γ", "conduction_bottom_at": "Γ", "least_direct_gap_eV": 2.31, "numerical_error_eV": 0.25, "quasiparticle_weight_at_valence_top": 0.72, "quasiparticle_weight_at_conduction_bottom": 0.8, "gap_between_the_same_states_in_r²SCAN_eV": 1.4, "gap_between_the_same_states_with_bare_exchange_eV": 11.0, "band_gap_with_spin_orbit_eV": 2.28, "least_direct_gap_with_spin_orbit_eV": 2.28}, "measured": ["Measured on Cu2CdSiS4 (orthorhombic, Pmn21): band gap 2.45 eV.", "Measured on Cu2CdSiS4 (wurtz-stannite, Pmn21): band gap 2.45 eV (300 K, indirect)."], "ground_state": {"method": "r²SCAN", "program": "dft", "energy_above_hull_meV_per_atom": 0, "band_gap_eV": 1.4, "magnetic_order": "none"}, "notes_on_the_results": {"notes": ["On 75 k-points, with the screening and the empty bands cut off at 100 eV, G₀W₀'s gap is an unconverged 1.81 eV between the final edge states. Extrapolating the mesh, from 32 and 75 points, changes that by +0.01 eV. The DFT code's own correction for the incomplete basis, taken from two further runs on that finer mesh, one without it and one with it and with the program's own choice of bands and screening cutoff, changes it by +0.49 eV. The numerical error is about ±0.25 eV, mostly from the basis. The basis's share of that error isn't measured for this crystal, but is taken as 40% of the correction, and at least 0.25 eV.", "The compact d levels of Cu converge very slowly with the basis in GW, so where they form a band edge, the gap rests on the DFT code's correction for that basis, and may be off by a few tenths of an eV.", "As is usual, this G₀W₀ takes only the self-energy's diagonal, and linearises the quasiparticle equation. The weights Z are from the runs without the basis correction.", "The DFT code gives the quasiparticle levels and their correction for the basis, and our own scripts extrapolate them in k-points and interpolate them onto a denser mesh of k-points."]}, "run_times": {"this_property": ["G₀W₀@r²SCAN quasiparticle energies with their ground state, 2 runs (8 atoms, 390 bands, 100 eV screening cutoff): 25 s (32 k-points) and 52 s (75 k-points) on 4 vCPUs (Intel Xeon).", "r²SCAN single point with band energies (8 atoms, 75 k-points, bands at 16 k-points): 11 s on 4 vCPUs (Intel Xeon).", "G₀W₀@r²SCAN quasiparticle energies without the basis correction, with their ground state (8 atoms, 75 k-points, 390 bands, 100 eV screening cutoff): 39 s on 4 vCPUs (Intel Xeon).", "G₀W₀@r²SCAN quasiparticle energies with the basis correction, with their ground state (8 atoms, 75 k-points, 249 bands, 100 eV screening cutoff): 36 s on 4 vCPUs (Intel Xeon).", "r²SCAN+SOC single point with band energies (8 atoms, 75 k-points, with a search for the band edges over many further k-points): 8 s on 16 vCPUs (AMD EPYC).", "Together these used 13 vCPU-minutes."]}}